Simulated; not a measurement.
{"material": "amorphous Ta₂O₅ on Si", "family": "amorphous insulators on silicon, germanium and other cubic channels", "design": {"channel": "Si", "host": "Ta", "guest": null, "share": 0.1, "nitrogen": 0}, "what": "band alignment of amorphous Ta₂O₅ and Si(001), as the mean of 10 stacks", "method": "A stack is periodic, with two abrupt interfaces on Si(001), and has no native oxide, interlayer, hydrogen or fixed charge. The insulator has just enough extra anions to take the electrons of the faces' cut bonds. The insulator was melted and quenched between the faces by the learned potential PET-MAD, with every mass set to 25 u, under restraints that keep the channel whole, its back bonds free of anions, the anions apart and the film unpolarised. Then r²SCAN relaxed it for up to about eight steps at one k-point, with the channel's inner planes held, and lined up the two sides by the potentials at their atoms. The insulator's edges are medians over 6 cells of the glass alone, which PET-MAD quenched and r²SCAN relaxed. They are from PBE0 with 1/ε∞ of exact exchange, in one snapshot of PET-MAD's zero-point and 300 K vibrations. The channel's edges are HSE06's at r²SCAN's lattice, with the valence edge raised as spin–orbit coupling raises r²SCAN's. The code is our DFT code, but for the channel's lattice and spin–orbit shift and the glass's ε∞, which are VASP's. The optical permittivity is from r²SCAN in VASP.", "check_against_measurements": {"summary": "This method failed its check, against internal photoemission from one group on 12 channels and photoemission from seven groups on silicon. Between channels, a change in the insulator's conduction edge over the channel's valence edge was 0.68 eV off (root mean square), where 0.5 was allowed and predicting no change gives 0.70. A change of insulator was 0.69 eV off for electrons, against 0.64, and 0.87 for holes, against 0.92. Without silica, both were about twice as far off as predicting no change. Against internal photoemission, the conduction edges of insulators other than silica lay 0.5 eV too low on silicon, on average, and 0.5 eV too high on germanium. Barriers for holes were 0.7 eV too high on average, and Al₂O₃'s and HfO₂'s on silicon 0.9 to 2.3 eV too high. Nine of the alloy channels weren't compared, SiGe among them. The channel's gap, which the barrier for electrons subtracts, is unchecked, as are the density, the permittivity and the bonds.", "properties": {}}, "caveats": ["The potential feels no long-range field, and it sets where the ions near the interface end up, and so the interface's dipole. Melting eight pairs again in r²SCAN moved their mean barriers by up to 0.7 eV, and the standard errors leave that out.", "A stack has a gap if r²SCAN gives it over 0.3 eV at its one k-point. The others are averaged in, and the mean is unsound if they are the majority.", "By our own rule, a cell is partly crystallised if its cations' strongest Bragg peak is over half a perfect crystal's. Glassy ones have 0.15 to 0.4 of it, and some lie between.", "The hybrid's gaps of these glasses can miss those of real films by about 2 eV either way. Silica's is 9.9 eV against a measured 8.9 (Afanas'ev and Stesmans, 2000)."], "against_photoemission": "In this design's mean, the barrier for holes is 0.93 eV above one group's measured value.", "percent_of_stacks_with_a_gap": 60.0, "channel_gap_ev": 1.117, "values": {"electron_barrier_ev": 0.481, "hole_barrier_ev": 4.081, "insulator_gap_ev": 5.679, "density_g_cm3": 6.855, "optical_permittivity": 3.909}, "standard_errors_of_sampling": {"electron_barrier_ev": 0.108, "hole_barrier_ev": 0.115, "insulator_gap_ev": 0.109, "density_g_cm3": 0.17, "optical_permittivity": 0.118}, "standard_deviation_between_stacks_ev": 0.303, "with_the_glass_edges_from": {"r2scan": {"electron_barrier_ev": -0.241, "hole_barrier_ev": 3.137}, "hse06": {"electron_barrier_ev": 0.138, "hole_barrier_ev": 3.814}, "dielectric_dependent_pbe0_at_rest": {"electron_barrier_ev": 0.523, "hole_barrier_ev": 4.241}}, "partly_crystallised_but_counted_with_the_rest": {"stacks": "0 of 10", "cells_of_the_glass": "0 of 6"}, "definitions": "The barrier for holes is the channel's valence edge less the insulator's, and that for electrons is the insulator's conduction edge less the channel's. By our own rule, the glass's valence edge passes over one filled level for every 20 anions, which in oxides usually puts it 0.2 to 0.7 eV under the highest, and with nitrogen can put it further. Its conduction edge passes over up to as many empty levels that are spread over fewer than ten atoms.", "run_times": ["r²SCAN and HSE06 on the channel's crystal in our DFT code (8 atoms): 26 s on 16 vCPUs (Intel Xeon).", "melt, quench and vibrations of the glass with PET-MAD, 6 runs (98 atoms): 900 to 1,981 s each on 4 vCPUs (AMD EPYC, Intel Xeon).", "r²SCAN relaxation of the glass in our DFT code, 6 runs (98 atoms): 135 to 507 s each on 16 vCPUs (AMD EPYC, Intel Xeon).", "levels of the glass in our DFT code, once with HSE06 and twice with dielectric-dependent PBE0, 6 runs (98 atoms): 205 to 414 s each on 16 vCPUs (AMD EPYC).", "melt and quench of the insulator on the channel with PET-MAD, 10 runs (209 atoms): 581 to 1,205 s each on 16 vCPUs (AMD EPYC, Intel Xeon).", "r²SCAN relaxation of the stack in our DFT code, 10 runs (209 atoms): 126 to 290 s each on 16 vCPUs (AMD EPYC, Intel Xeon)."]}